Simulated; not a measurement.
{"formula": "MnPt15Cu4", "space_group": "P4/mmm", "property": "magnetic ground state among collinear orders", "method": {"name": "r²SCAN", "program": "dft", "known_error": "On metals of V to Ni other than oxides and halides in our tests, it told rightly whether a magnet has a net moment or is an antiferromagnet in 82 of 96, made strong magnets' net moments 14% too large on average, and gave moments to 13 of 22 that have no magnetic order. Its competing phases and elements may have used any of our builds. Put on one zero, their energies agreed within 0.13 meV per atom in nine of ten, but about one magnetic run in fifty ended in another state."}, "notes": ["The moments are spins alone, and a site's is that within a sphere whose radius is about 0.4 of its atom's shortest bond.", "A label such as Pt1 counts that element's sites, in the structure's order.", "The values with spin–orbit coupling rest on a further run, with no atom moved and the spins started along c. All the others leave it out.", "Plain r²SCAN's moments in the antiferromagnetic metals that we tested were about right where the measured ones are large, but 1 to 2 μB too high where those are about 2 μB or less. Plain r²SCAN also gives moments, small or large, to many metals that have no magnetic order."], "caution": "Some of these results are doubtful; see the notes after them.", "values": {"magnetic_order": "antiferromagnetic", "kind_of_order_is_decided_in_this_method": true, "net_moment_μB_per_formula_unit": 0.0, "site_moments_μB": {"Mn": [4.06, -4.06], "Pt1": [0.19, -0.19], "Pt3": [0.06, -0.06], "Pt5": [0.13, -0.13]}, "with_spin_orbit": {"sizes_of_spin_moments_μB": {"Mn": 4.04, "Pt": {"from": 0.0, "to": 0.16}}}, "without_it_on_the_same_k_points": {"sizes_of_spin_moments_μB": {"Mn": 4.06, "Pt": {"from": 0.0, "to": 0.19}}}, "list_of_orders": [{"order": "the ground state's order (spins opposed in none of the Mn–Mn pairs at 3.87 Å, none at 5.48 Å and all at 19.38 Å)", "energy_meV_per_magnetic_atom": -1.4}, {"order": "parallel spins", "energy_meV_per_magnetic_atom": 0}, {"order": "spins opposed in half of the Mn–Mn pairs at 3.87 Å, all at 5.48 Å and none at 19.38 Å", "energy_meV_per_magnetic_atom": 1.6}, {"order": "spins opposed in half of the Mn–Mn pairs at 3.87 Å, all at 5.48 Å and all at 19.38 Å", "energy_meV_per_magnetic_atom": 4.5}, {"order": "spins opposed in all of the Mn–Mn pairs at 3.87 Å, none at 5.48 Å and all at 19.38 Å", "energy_meV_per_magnetic_atom": 79}]}, "structure": {"cell": {"a": 3.872, "c": 19.376}, "sites": [["Mn", "1a", 0, 0, 0], ["Pt", "1c", 0.5, 0.5, 0], ["Pt", "2e", 0, 0.5, 0.5], ["Pt", "2h", 0.5, 0.5, 0.2014], ["Pt", "2h", 0.5, 0.5, 0.4006], ["Pt", "4i", 0, 0.5, 0.1018], ["Pt", "4i", 0, 0.5, 0.3011], ["Cu", "2g", 0, 0, 0.2022], ["Cu", "2g", 0, 0, 0.4005]], "relaxed_in": "r²SCAN", "starting_structure": "a calculated one from the Alexandria database"}, "ground_state": {"method": "r²SCAN", "program": "dft", "energy_above_hull_meV_per_atom": 3}, "notes_on_the_results": {"notes": ["By their coarse meshes of k-points, the list's energies can be several meV off.", "Spins are parallel out to 17.32 Å, and opposed in 1/7 of the Mn–Mn pairs at 19.36 Å and in half at 19.75 Å. The spins form alternating (001) layers, 19.4 Å apart.", "This is the lowest state found from seven collinear starts. The list's distances and energies, per Mn, are from rougher runs with fewer k-points, on the structure relaxed from parallel spins. With the full k-points, and relaxed only where that promised a gain, this state lies 7.0 meV per Mn below parallel spins. Relaxing this order promised next to no gain, so its structure is the one to which the parallel start relaxed. The list leaves out further states, from +11.8 up.", "By our own fit to the orders' energies, the couplings compete. So a non-collinear order, which this search leaves out, may be lower."]}}